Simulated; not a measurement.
{"formula": "AgBr", "space_group": "Fm-3m", "property": "relaxed structure and ground state", "method": {"name": "SCAN", "program": "VASP 6.6.1", "in_general": "The crystal is relaxed with density functional theory in VASP, a plane-wave PAW code, using SCAN, a meta-GGA functional, with spin. DFT starts from a learned potential's guess (PET-MAD or PET-OMat) where that lies near the starting structure, and from the starting structure too where the guess goes far. A few collinear magnetic orders are tried wherever a moment survives, and the relaxation keeps the starting symmetry unless such an order lowers it. All this is at 0 K, for perfectly ordered crystals, without zero-point energy, spin–orbit coupling, a Hubbard U or long-range dispersion forces. VASP gives the energies, forces and stresses, and our own optimiser moves the atoms and the cell, with the stress corrected for the finite cutoff."}, "structure": {"cell": {"a": 5.768}, "sites": [["Ag", "4a", 0, 0, 0], ["Br", "4b", 0.5, 0.5, 0.5]], "relaxed_in": "SCAN", "starting_structure": "a measured one from the Crystallography Open Database", "before_relaxation": {"space_group": "Fm-3m", "cell": {"a": 5.772}, "sites": [["Ag", "4a", 0, 0, 0], ["Br", "4b", 0.5, 0.5, 0.5]]}}, "values": {"volume_Å3_per_atom": 23.99, "density_g_per_cm3": 6.5, "formation_energy_eV_per_atom": -0.399, "band_gap_eV": 1.19, "least_direct_gap_eV": 3.15, "magnetic_order": "none"}, "measured": ["Measured at an unlisted temperature: a = 5.772 Å (Hull and Keen, Physical Review B, 1999; COD 9011682). The relaxed volume is 0.2% smaller."], "notes_on_the_results": {"notes": ["Relaxed AgBr: space group Fm-3m, 2 atoms in the primitive cell, 23.99 Å³ per atom, 6.50 g/cm³", "Neighbours: Ag has 6 Br at 2.88 Å [AgBr₆ octahedron]. Br has 6 Ag at 2.88 Å.", "Formation energy: −0.399 eV per atom, from fcc Ag (space group Fm-3m) and solid Br₂ (space group Cmce).", "Magnetism: no moments survive from a start with parallel spins.", "Band gap (SCAN): 1.19 eV, indirect, from L to Γ. The least direct gap is 3.15 eV, at Γ."]}, "run_times": {"this_calculation": ["VASP, SCAN single point, 2 runs (2 atoms): 24 s (432 k-points) and 35 s (5×5×5 k-mesh, spin-polarised, light settings) on 4 vCPUs (Intel Xeon).", "The learned potential PET-OMat, finite-difference Hessian to precondition DFT's relaxation (2 atoms): 10 s on 4 vCPUs (AMD EPYC).", "VASP, SCAN relaxation (2 atoms, 5×5×5 k-mesh, 3 steps): 91 s on 4 vCPUs (AMD EPYC).", "VASP, SCAN single point with band energies (2 atoms, 6×6×6 k-mesh, bands at 57 k-points): 62 s on 4 vCPUs (Intel Xeon).", "Together these used 15 vCPU-minutes."]}}